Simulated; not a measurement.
{"formula": "Tl2ZnSnTe4", "space_group": "I-42m", "property": "band gap", "method": {"name": "HSE06, without phonons or spin–orbit coupling, but for the values that name the coupling", "program": "dft", "known_error": "In our tests on 27 semiconductors to which it gave under 1 eV, HSE06 missed the measured gap by 0.2 eV on average."}, "notes": ["HSE06's band edges were sought on its k-mesh, at points where the ground state's bands lie at or near their edges, and where its own levels pointed to a narrower gap. So a place that symmetry doesn't fix is usually taken from those bands, and is only rough.", "The change that spin–orbit coupling makes to the gap is from HSE06 made self-consistent with it.", "In our tests on 16 gaps under 4 eV, HSE06 with the coupling was 0.2 eV narrower than measured on average, and it can be 1 eV narrower in an ionic crystal.", "Coordinates of k are in the reciprocal axes of the conventional cell."], "values": {"band_gap_eV": 0.78, "gap_type": "indirect", "valence_top_at": "zone-boundary point k = (1, 0, 0)", "conduction_bottom_at": "near k = (0.5, 0.5, 0.26)", "least_direct_gap_eV": 0.86, "least_direct_gap_at": "near k = (1, 0, 0.15)", "band_gap_with_spin_orbit_eV": 0.68, "gap_type_with_spin_orbit": "indirect, but nearly direct", "least_direct_gap_with_spin_orbit_eV": 0.7}, "structure": {"cell": {"a": 8.506, "c": 6.977}, "sites": [["Tl", "4c", 0, 0.5, 0], ["Zn", "2a", 0, 0, 0], ["Sn", "2b", 0, 0, 0.5], ["Te", "8i", 0.1751, 0.1751, 0.2411]], "relaxed_in": "r²SCAN+rVV10", "starting_structure": "a calculated one, made by putting other elements into a structure from the Materials Project or the Crystallography Open Database and relaxing it with the learned potential PET-OMat"}, "ground_state": {"method": "r²SCAN+rVV10", "program": "dft", "energy_above_hull_meV_per_atom": 0, "band_gap_eV": 0.53, "band_gap_with_spin_orbit_eV": 0.47, "magnetic_order": "none"}, "notes_on_the_results": {"notes": ["The coupling changes the ground state's gap by at most a third, and on average narrows its direct gaps by under a third of the least one, so the bands are taken not to be inverted by it."]}, "run_times": {"this_property": ["HSE06 single point with band energies, 2 runs (8 atoms): 28 s (45 k-points, bands at 7 k-points) and 46 s (4×4×4 k-mesh, bands at 6 k-points) on 16 vCPUs (AMD EPYC).", "HSE06+SOC single point with band energies (8 atoms, 45 k-points, bands at 3 k-points): 80 s on 32 vCPUs (AMD EPYC).", "Together these used 62 vCPU-minutes."]}}